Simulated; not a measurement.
{"formula": "MgCrRh4Ga2", "space_group": "P4/mmm", "property": "magnetic ground state among collinear orders", "method": {"name": "r²SCAN", "program": "dft", "known_error": "On metals of V to Ni other than oxides and halides in our tests, it told rightly whether a magnet has a net moment or is an antiferromagnet in 82 of 96, made strong magnets' net moments 14% too large on average, and gave moments to 13 of 22 that have no magnetic order. Its competing phases and elements may have used any of our builds. Put on one zero, their energies agreed within 0.13 meV per atom in nine of ten, but about one magnetic run in fifty ended in another state."}, "notes": ["The moments are spins alone, and a site's is that within a sphere whose radius is about 0.4 of its atom's shortest bond.", "Plain r²SCAN's moments in the antiferromagnetic metals that we tested were about right where the measured ones are large, but 1 to 2 μB too high where those are about 2 μB or less. Plain r²SCAN also gives moments, small or large, to many metals that have no magnetic order."], "caution": "Some of these results are doubtful; see the notes after them.", "values": {"magnetic_order": "antiferromagnetic", "kind_of_order_is_decided_in_this_method": true, "net_moment_μB_per_formula_unit": 0.0, "site_moments_μB": {"Cr": [2.71, -2.71]}, "list_of_orders": [{"order": "the ground state's order (spins opposed in half of the Cr–Cr pairs at 4.27 Å and all at 6.03 Å)", "energy_meV_per_magnetic_atom": -65}, {"order": "spins opposed in all of the Cr–Cr pairs at 4.27 Å and 1/3 at 6.03 Å", "energy_meV_per_magnetic_atom": -58}, {"order": "spins opposed in half of the Cr–Cr pairs at 4.27 Å and 2/3 at 6.03 Å", "energy_meV_per_magnetic_atom": -58}, {"order": "spins opposed in none of the Cr–Cr pairs at 4.27 Å and 1/3 at 6.03 Å", "energy_meV_per_magnetic_atom": -37}, {"order": "parallel spins", "energy_meV_per_magnetic_atom": 0}]}, "structure": {"cell": {"a": 4.263, "c": 6.03}, "sites": [["Mg", "1a", 0, 0, 0], ["Cr", "1d", 0.5, 0.5, 0.5], ["Rh", "4i", 0, 0.5, 0.2559], ["Ga", "1b", 0, 0, 0.5], ["Ga", "1c", 0.5, 0.5, 0]], "relaxed_in": "r²SCAN", "starting_structure": "a calculated one from the Open Quantum Materials Database"}, "ground_state": {"method": "r²SCAN", "program": "dft", "energy_above_hull_meV_per_atom": 0}, "notes_on_the_results": {"notes": ["By their coarse meshes of k-points, the list's energies can be several meV off.", "Spins are opposed in half of the Cr–Cr pairs at 4.26 Å and in all at 6.03 Å. The spins form alternating (101) layers, 3.5 Å apart.", "This is the lowest state found from seven collinear starts. The list's distances and energies, per Cr, are from rougher runs with fewer k-points, on the structure relaxed from parallel spins. With the two compared states relaxed and with the full k-points, this state lies 64 meV per Cr below parallel spins. The list leaves out further states, from −24 up."]}}